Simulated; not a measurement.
{"formula": "C2H12BI3N2", "space_group": "P2_1/m", "property": "orbital make-up of the electronic states", "method": {"name": "r²SCAN+rVV10, with Löwdin's projections of the states", "program": "our DFT code", "known_error": "In our tests on 61 crystals, our DFT code and VASP agreed within 0.05 eV on a centre and 1 point on a share nine times in ten, but another choice of orbitals often changes a share by 10 to 60% of itself, and typically moves a centre by 0.1 eV, or by 0.3 for an early metal's d and 0.7 for a metal's p."}, "notes": ["Our DFT code projects the states on free atoms' orbitals, made orthogonal by Löwdin's method, and our own script averages over energy, so counts and shares are approximate.", "A shell's centre is the mean energy of the middle 80% of its filled states, over all its element's atoms, and its marks are the means around their 10% and 90% points. Its count includes its share of the bonds, so a formally empty shell has one too.", "What a shell has below the lowest energy that is counted, as in the 2s bands of N, O and F, is left out, so its count can be short.", "Energies are from the valence-band top, and states are counted down to −12 eV. A shell may have gaps between its marks, so its centre is a mean and needn't be a level. Weight in a distant band can pull a mark far out, and the centre too.", "The shares of the highest filled and the lowest empty state are means over any states that are degenerate with them. Those within 0.3 eV can differ, since a flatter band nearby can outweigh that state.", "The rest of the states lies in shells that aren't named, such as most elements' outer s, or in no orbital, as between the atoms.", "These states are calculated without spin–orbit coupling, which would split I 5p.", "The remaining notes are on the crystal's structure and ground state.", "With spin–orbit coupling a gap in r²SCAN+rVV10 is usually too narrow, so it needn't be nearer the real one than the gap without."], "caution": "The crystal's structure or ground state is in some doubt; see the notes after the results.", "values": {"filled_shells": {"C 2p": {"electrons_per_atom": 3.1, "centre_eV": -5.21, "lower_mark_eV": -8.0, "upper_mark_eV": -3.7}, "H 1s": {"electrons_per_atom": 0.6, "centre_eV": -4.96, "lower_mark_eV": -8.7, "upper_mark_eV": -2.2}, "B 2p": {"electrons_per_atom": 2.1, "centre_eV": -3.15, "lower_mark_eV": -7.3, "upper_mark_eV": -1.9}, "N 2p": {"electrons_per_atom": 3.7, "centre_eV": -7.11, "lower_mark_eV": -8.9, "upper_mark_eV": -3.5}, "I 5p": {"electrons_per_atom": 5.2, "centre_eV": -1.36, "lower_mark_eV": -3.5, "upper_mark_eV": -0.3}}, "shares_within_0.3_eV_of_the_valence_band_top_percent": {"I 5p": 97, "the rest": 2}, "shares_within_0.3_eV_of_the_conduction_band_bottom_percent": {"I 5p": 93, "the rest": 6}, "shares_of_the_highest_filled_state_percent": {"I 5p": 94, "the rest": 6}, "shares_of_the_lowest_empty_state_percent": {"I 5p": 93, "the rest": 7}}, "structure": {"cell": {"a": 9.187, "b": 7.131, "c": 9.418, "beta": 119.37}, "sites": [["C", "2e", 0.1414, 0.25, 0.0004], ["C", "2e", 0.1642, 0.25, 0.4733], ["H", "2e", 0.2195, 0.25, 0.1324], ["H", "2e", 0.2515, 0.25, 0.4264], ["H", "4f", 0.0573, 0.1083, 0.6893], ["H", "4f", 0.0629, 0.1257, 0.96], ["H", "4f", 0.0862, 0.1252, 0.4327], ["H", "4f", 0.3246, 0.1347, 0.9643], ["H", "4f", 0.3358, 0.135, 0.6909], ["B", "2e", 0.1388, 0.25, 0.73], ["N", "2e", 0.2484, 0.25, 0.9227], ["N", "2e", 0.259, 0.25, 0.6544], ["I", "2e", 0.6364, 0.25, 0.3396], ["I", "2e", 0.6621, 0.25, 0.6582], ["I", "2e", 0.6943, 0.25, 0.9913]], "relaxed_in": "r²SCAN+rVV10", "starting_structure": "a measured one from the Crystallography Open Database"}, "ground_state": {"method": "r²SCAN+rVV10", "program": "our DFT code", "energy_above_hull_meV_per_atom": 112, "magnetic_order": "none"}, "notes_on_the_results": {"notes": ["The remaining notes are on the crystal's structure and ground state.", "In our tests on crystals of molecules, so narrow a gap in r²SCAN+rVV10 was typically 25 to 40% narrower than HSE06's, which may itself be too narrow."]}, "run_times": {"this_property": ["Our DFT code, r²SCAN+rVV10 single point with density of states (40 atoms, 36 k-points, 392-point k-mesh for the density of states): 75 s on 16 vCPUs (Intel Xeon)."]}}